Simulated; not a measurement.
{"formula": "La3Rh8Au", "space_group": "R-3m", "property": "optical response and colour of a metal", "method": {"name": "r²SCAN", "program": "dft", "known_error": "In our tests on 21 metals, its reflectance near 633 nm missed the measured one by 4 percentage points in the median, but by 19 to 28 in copper, TiN and AuAl₂, and in an earlier test by 38 in VN."}, "notes": ["The spectrum is that of independent particles, without local fields or spin–orbit coupling. The free electrons' damping isn't calculated, but taken as 0.1 eV. The transitions between bands are smeared by 0.1 eV, and their lifetimes, which would smooth peaks and dips, are left out.", "A reflectance is a flat surface's at normal incidence, and the colour is that of its mirror reflection in daylight. They and ε are means over polarisations. The film is free-standing and has that mean ε, and the sunlight is AM1.5G. The sphere is far smaller than the wavelength, and a value for a range is a mean over photon energy.", "r²SCAN misplaces the f levels of La, so the transitions from or to them are unreliable.", "The lowest plasmon is taken as the first energy at which ε₁ rises through zero with an ε₂ under 2, or under 5 if that zero is sharp. The strongest peak of energy loss can lie far higher. Over 8 eV ε₁ often grazes zero, so the plasmon can be many eV wide, and another zero could have counted. Its energy hasn't been tested against measurement."], "structure": {"cell": {"a": 5.364, "c": 26.661}, "sites": [["La", "3a", 0, 0, 0], ["La", "6c", 0, 0, 0.1349], ["Rh", "6c", 0, 0, 0.3324], ["Rh", "18h", 0.1659, 0.8341, 0.2535], ["Au", "3b", 0, 0, 0.5]], "relaxed_in": "r²SCAN", "starting_structure": "a guess, made by putting other elements into another crystal's structure, and relaxing or resizing it with learned potentials"}, "values": {"unscreened_plasma_energy_of_free_electrons_eV": 3.43, "least_unscreened_plasma_energy_over_polarisations_eV": 2.31, "polarisation_of_plasmon_and_onset": "across c", "lowest_plasmon_eV": 10.46, "interband_onset_eV": null, "reflectance_percent": {"450 nm": 58, "550 nm": 62, "633 nm": 66, "650 nm": 67}, "permittivity_at_633_nm": {"ε1": -11, "ε2": 29}, "interband_ε2": {"0.5 eV": 78, "0.75 eV": 50, "1 eV": 44, "1.25 eV": 47, "1.5 eV": 47, "2 eV": 28, "3 eV": 15, "5 eV": 7.9}, "plasmonic_quality_−ε1/ε2_at_633_nm": 0.36, "colour_CIELAB": {"L*": 83, "a*": 2, "b*": 4, "C*": 5}, "sunlight_absorbed_by_an_opaque_piece_percent": 36, "daylight_through_a_10_nm_film_percent": 19, "width_of_hyperbolic_range_eV": 0.0, "absorption_of_a_small_sphere_in_water_um2_per_um3": {"400 to 700 nm": 13, "700 to 1350 nm": 3.2}, "mean_interband_ε2_from_800_to_2500_nm": 50}, "ground_state": {"method": "r²SCAN", "program": "dft", "energy_above_hull_meV_per_atom": 0, "magnetic_order": "none"}, "notes_on_the_results": {"notes": ["The free electrons' plasma energy is 3.43 eV (3.9 across c and 2.3 along c). The plasmon is given for light polarised across c, where the crystal conducts best. That polarisation's ε₁ first rises through zero at 1.16 eV, but with an ε₂ of 40 that is too damped to count as a plasmon. The lowest zero that is sharp, or has little loss, is the plasmon at 10.46 eV.", "For light polarised across c, the ε₂ of the transitions between bands is already over 1 at 0.3 eV, the lowest energy that is looked at, so no onset is given. A clear window, in which it stays under 1 just above the plasmon, is looked for only where the plasmon lies under 5 eV.", "At 633 nm, depending on the polarisation, it reflects 64% across c and 71% along c, a contrast of 7 points.", "The absorption of a small sphere of it in water has no strong, clear peak between 0.5 and 5 eV, but rises to 69 μm² per μm³ by 5 eV. The sphere's plasmon needs ε₁ near −3.5 and a small ε₂.", "From 0.65 eV to 1.16 eV, ε₁ is negative for one polarisation and positive for another, and that is the widest of several such stretches. But to count as hyperbolic it has to be larger in size than ε₂ in both, and no such range is 0.05 eV wide. Within that stretch it comes nearest at 0.74 eV, where ε is −14 + 58i across c and 10 + 45i along c."]}, "run_times": {"this_property": ["r²SCAN single point with independent-particle optics (12 atoms, 256 k-points, 237 bands, k·p interpolation between the k-points): 2.8 min on 4 vCPUs (Intel Xeon)."]}}